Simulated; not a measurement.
{"formula": "Bi2Po2S", "space_group": "R-3m", "property": "orbital make-up of the electronic states", "method": {"name": "r²SCAN+rVV10, with Löwdin's projections of the states", "program": "our DFT code", "known_error": "In our tests on 61 crystals, our DFT code and VASP agreed within 0.05 eV on a centre and 1 point on a share nine times in ten, but another choice of orbitals often changes a share by 10 to 60% of itself, and typically moves a centre by 0.1 eV, or by 0.3 for an early metal's d and 0.7 for a metal's p."}, "notes": ["Our DFT code projects the states on free atoms' orbitals, made orthogonal by Löwdin's method, and our own script averages over energy, so counts and shares are approximate.", "A shell's centre is the mean energy of the middle 80% of its filled states, over all its element's atoms, and its marks are the means around their 10% and 90% points. Its count includes its share of the bonds, so a formally empty shell has one too.", "Energies are from the valence-band top, and states are counted down to −17 eV. A shell may have gaps between its marks, so its centre is a mean and needn't be a level. Weight in a distant band can pull a mark far out, and the centre too.", "The shares of the highest filled and the lowest empty state are means over any states that are degenerate with them. Those within 0.3 eV can differ, since a flatter band nearby can outweigh that state.", "The rest of the states lies in shells that aren't named, such as most elements' outer s, or in no orbital, as between the atoms.", "These states are calculated without spin–orbit coupling, which would split Bi 6p and Po 6p, and could mix or swap the make-up of the band edges.", "The remaining notes are on the crystal's structure and ground state.", "Nearly all the compounds of Po from which the hull is built are copies of like elements' compounds, so a missing competing phase is likelier than usual.", "Without spin–orbit coupling, the gap in r²SCAN+rVV10 of a compound of Pb, Bi or Po can be far wider than the real one, as it is in PbTe and Bi₂Te₃.", "With spin–orbit coupling a gap in r²SCAN+rVV10 is usually too narrow, so it needn't be nearer the real one than the gap without."], "caution": "Some of these results are doubtful; see the notes after them.", "structure": {"cell": {"a": 4.32, "c": 30.636}, "sites": [["Bi", "6c", 0, 0, 0.3886], ["Po", "6c", 0, 0, 0.2174], ["S", "3a", 0, 0, 0]], "relaxed_in": "r²SCAN+rVV10", "starting_structure": "a guess, made by putting other elements into another crystal's structure, with its cell estimated from like compounds, by learned potentials and a fit to DFT's volumes"}, "values": {"filled_shells": {"Bi 6s": {"electrons_per_atom": 2.0, "centre_eV": -10.62, "lower_mark_eV": -13.5, "upper_mark_eV": -4.9}, "Bi 6p": {"electrons_per_atom": 2.5, "centre_eV": null, "lower_mark_eV": null, "upper_mark_eV": -1.3}, "Po 6p": {"electrons_per_atom": 4.2, "centre_eV": -2.17, "lower_mark_eV": -4.9, "upper_mark_eV": -0.8}, "S 3p": {"electrons_per_atom": 4.7, "centre_eV": -2.78, "lower_mark_eV": -5.2, "upper_mark_eV": -0.8}}, "shares_within_0.3_eV_of_the_valence_band_top_percent": {"Po 6p": 57, "Bi 6p": 17, "S 3p": 12, "Bi 6s": 10, "the rest": 5}, "shares_within_0.3_eV_of_the_conduction_band_bottom_percent": {"Bi 6p": 54, "Po 6p": 25, "Bi 6s": 4, "S 3p": 2, "the rest": 15}, "shares_of_the_highest_filled_state_percent": {"Po 6p": 62, "Bi 6s": 13, "Bi 6p": 11, "S 3p": 9, "the rest": 4}, "shares_of_the_lowest_empty_state_percent": {"Bi 6p": 65, "Po 6p": 12, "Bi 6s": 3, "the rest": 20}}, "ground_state": {"method": "r²SCAN+rVV10", "program": "our DFT code", "energy_above_hull_meV_per_atom": 0, "magnetic_order": "none"}, "notes_on_the_results": {"notes": ["Part of Bi 6p lies far down, among the s bands, which pull its lower mark down to −9.4 eV, and can pull its centre too, which comes out at −3.40 eV, so neither is given as a value.", "At the conduction-band bottom the band is so light that few k-points lie near it, so the shares within 0.3 eV of it may be off by 10 points.", "The remaining notes are on the crystal's structure and ground state.", "Spin–orbit coupling takes the ground state's density of states at the Fermi level from 0.00 to 0.03 per eV per atom."]}, "run_times": {"this_property": ["Our DFT code, r²SCAN+rVV10 single point with density of states (5 atoms, 8×8×8 k-mesh, 15×15×15 k-mesh for the density of states): 14 s on 16 vCPUs (AMD EPYC)."]}}